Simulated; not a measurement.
{"material": "amorphous SiO₂/largely crystalline HfO₂ with an oxide layer of 75% Ge and 25% Al", "family": "dipole layers between amorphous silica and largely crystalline hafnia", "design": {"dopant": "Ge", "codopant": "Al", "share": 25}, "added_cations_1e14_per_cm2": {"Al": 1.81, "Ge": 5.44}, "method": "Learned potentials made this structure. NEP89 quenched the two films, and PET-MAD relaxed them, and then, with every mass set to 25 u, melted the middle of the stack at 5000 K, held it at 3200 K for 4.5 ps, cooled it to 1400 K in 9 ps and then to 100 K, and relaxed it. r²SCAN at 500 eV (PAW, Γ point, dipole correction) then relaxed it for up to 12 steps, towards 0.12 eV/Å. Atoms tagged 0 stayed where the potentials put them, and those tagged 2 moved as one body. The undoped stacks' and crystalline oxides' values were calculated beforehand in the DFT code, with the same PAW files. A threshold shift is the vacuum step of a blank, which is the same stack with a layer of HfO₂, less this stack's.", "check_against_measurements": "This method missed its check: for six elements, differences between mean shifts were 0.32 V off, where 0.25 was allowed and predicting no change gives 0.44. That supports a large change's direction, and not its size. The other quantities are unchecked. Measured with Al alone, in other stacks: +40 mV for each 10¹⁴/cm² (Suarez-Segovia et al., IEEE Electron Device Letters), and +0.12 V for 0.56 nm of its oxide (Zheng et al., IEEE Transactions on Electron Devices, 2022). No measured shift was compared for Ge.", "limits": "There is no silicon channel, gate metal or fixed charge, and the layer was put at the interface by hand. The potentials have no explicit long-range electrostatics. PET-MAD's energies favour large dipoles more than r²SCAN's do, so it probably exaggerates differences between layers. The slab's free faces can set its gap. The melt's height is fixed by an assumed volume for each oxide, which the added thickness mostly repeats.", "note": "This is one small glass. Its step scatters from glass to glass by 0.6 to 1.2 V, depending on the layer, so only the mean of many is a prediction. A state's shares are as the DFT code divides it among the atoms, and another division would give other shares.", "zero_of_the_shifts": "The blank only adds HfO₂ to HfO₂, which should shift nothing, yet its vacuum step lies 0.26 ± 0.05 V from that of the stack with no layer, for an unknown cause. So the zero of these shifts is unsure by about that much, and those from the blank were mostly more negative than the measured ones.", "threshold_shift_of_all_cells_V": {"mean": 0.017, "standard_error": 0.077, "cells": 126, "mean_from_the_stack_with_no_layer": 0.277}, "r2SCAN": {"vacuum_step_hafnia_less_silica_eV": -1.925, "slab_gap_eV": 3.711, "highest_filled_state_shares": {"O": 0.96, "Si": 0.0, "Hf": 0.04, "Ge": 0.0, "Al": 0.0}, "lowest_empty_state_shares": {"O": 0.56, "Si": 0.04, "Hf": 0.13, "Ge": 0.25, "Al": 0.02}, "threshold_shift_V": 0.497, "largest_force_left_eV_per_angstrom": 0.097, "dopants": {"Al": {"effective_coordination_number": 3.95, "oxygen_bond_angstrom": 1.766, "share_of_its_oxygens_on_Si": 0.38, "share_of_its_oxygens_on_Hf": 0.38}, "Ge": {"effective_coordination_number": 3.94, "oxygen_bond_angstrom": 1.755, "share_of_its_oxygens_on_Si": 0.48, "share_of_its_oxygens_on_Hf": 0.33}}, "Si_O_Si_bridges": 41, "oxygens_on_one_Si": 14, "O_O_bonds": 0}, "structure_from_the_learned_potentials": {"cell_angstrom": [10.5, 10.5, 29.0], "elements": "O Si Si Si O O O Si O O O Si Si O Si O Si Si Si O Si O O Si O O O Si Si O O O O O Si O O Si O O Si O O O O Si O O Si O O O O Si O Si O O O Si Si O O Si O O O O O O O O O O O O O O O Hf O O O Hf O O O Hf O O Hf O Hf O O O O Hf O O O Hf O O Hf O O Hf Hf Hf O O O Hf O Hf O O O O O Hf Hf Hf Hf O O O Hf Hf O O Hf O O O Hf Hf Hf O Hf O O O O O Ge Al O O Ge Al O O O Ge O O Ge Ge O O O O Ge O O", "tags": "00111100000110111001000110100110001110100111110011010100111110001101111012212111111212121221211121122221122121122121221212122111122212221121222111111111111111111111111", "positions_angstrom": [[3.377, 3.662, 5.903], [4.443, 4.417, 6.887], [7.228, 6.608, 9.022], [2.089, 0.887, 11.05], [6.737, 9.71, 13.194], [3.611, 7.964, 11.576], [4.053, 10.207, 8.352], [3.452, 9.07, 7.349], [10.32, 10.194, 5.716], [0.429, 7.787, 7.0], [9.6, 4.135, 7.214], [3.633, 9.764, 15.392], [4.698, 0.387, 9.688], [0.727, 4.237, 5.259], [6.671, 2.185, 14.622], [3.37, 1.24, 10.111], [2.582, 8.663, 12.575], [1.226, 7.245, 8.348], [0.24, 4.218, 8.333], [6.715, 6.018, 18.045], [5.361, 7.169, 6.831], [0.87, 9.965, 8.171], [9.397, 2.346, 5.226], [6.311, 0.428, 12.257], [0.756, 1.091, 10.133], [4.699, 8.564, 6.444], [7.721, 2.766, 9.406], [9.644, 3.925, 5.627], [10.428, 0.563, 8.846], [6.255, 7.473, 11.604], [8.888, 0.25, 9.33], [4.219, 6.012, 6.764], [7.773, 5.666, 7.859], [6.551, 6.678, 5.839], [2.138, 3.516, 12.188], [7.474, 3.62, 14.892], [10.192, 3.796, 9.759], [0.819, 9.331, 6.671], [2.137, 1.91, 12.298], [2.749, 7.837, 8.186], [1.814, 3.294, 6.106], [8.352, 7.681, 9.389], [2.027, 9.94, 11.778], [5.48, 2.492, 15.725], [10.257, 3.667, 18.866], [4.787, 6.852, 11.661], [6.019, 4.172, 6.494], [0.948, 5.666, 8.444], [7.605, 1.168, 9.726], [6.156, 0.792, 9.074], [9.992, 1.498, 7.593], [1.312, 7.63, 12.872], [1.41, 1.772, 5.695], [4.268, 4.301, 10.033], [2.364, 9.515, 6.22], [7.235, 5.285, 6.349], [4.594, 6.146, 13.123], [2.893, 3.919, 10.809], [0.624, 7.882, 9.744], [9.847, 4.391, 11.234], [7.173, 3.867, 10.478], [4.112, 3.984, 8.411], [5.928, 7.349, 8.359], [10.37, 1.303, 6.012], [5.573, 3.504, 10.682], [0.57, 3.904, 12.16], [1.483, 3.366, 7.704], [5.996, 1.756, 13.228], [5.125, 10.437, 11.233], [7.106, 5.441, 10.141], [4.477, 5.867, 10.396], [8.346, 4.826, 5.233], [2.103, 1.171, 19.971], [3.351, 5.315, 21.957], [10.35, 0.064, 21.954], [1.57, 8.776, 18.875], [6.85, 7.842, 21.767], [5.062, 6.62, 20.187], [7.849, 7.227, 14.031], [6.885, 10.47, 19.488], [7.863, 3.693, 18.163], [2.285, 6.365, 15.11], [10.446, 7.727, 15.447], [10.351, 3.841, 23.342], [9.981, 7.46, 18.191], [8.599, 2.547, 23.714], [8.194, 1.651, 19.898], [1.6, 1.177, 22.236], [2.528, 3.946, 18.83], [5.1, 7.799, 23.722], [3.351, 3.839, 23.339], [9.82, 3.333, 16.308], [5.102, 1.176, 22.236], [0.602, 5.569, 17.228], [1.607, 6.368, 20.176], [0.762, 1.664, 17.343], [3.349, 2.588, 21.753], [6.566, 3.254, 19.76], [4.841, 4.053, 20.33], [1.604, 4.987, 23.773], [3.35, 0.061, 21.951], [8.6, 6.433, 22.254], [1.6, 2.547, 23.707], [3.177, 6.592, 17.858], [3.321, 5.709, 19.598], [8.601, 10.244, 23.77], [10.351, 5.317, 21.961], [6.737, 7.377, 19.519], [10.35, 9.096, 23.349], [10.181, 8.653, 19.739], [8.21, 9.026, 19.887], [5.1, 2.546, 23.708], [10.343, 2.592, 21.755], [9.265, 5.42, 18.317], [5.101, 4.986, 23.772], [1.755, 0.194, 18.276], [10.342, 7.844, 21.768], [8.598, 7.8, 23.729], [10.19, 5.326, 14.155], [6.849, 2.59, 21.754], [5.32, 3.36, 18.084], [8.6, 1.18, 22.239], [6.267, 4.515, 16.774], [5.103, 6.428, 22.25], [6.852, 3.839, 23.342], [9.824, 5.983, 11.258], [2.831, 4.15, 13.506], [3.324, 0.831, 15.072], [9.352, 1.997, 18.183], [3.351, 9.095, 23.346], [6.852, 5.315, 21.959], [1.602, 10.242, 23.767], [1.219, 3.686, 17.222], [5.099, 10.242, 23.768], [1.598, 7.8, 23.721], [8.602, 4.988, 23.774], [1.55, 7.44, 17.286], [3.64, 2.496, 19.581], [6.851, 9.094, 23.348], [5.416, 1.406, 20.026], [1.601, 6.43, 22.25], [6.851, 0.062, 21.954], [3.348, 7.84, 21.765], [8.538, 6.257, 20.036], [10.22, 0.059, 18.882], [8.354, 3.824, 11.653], [8.64, 7.44, 15.509], [7.469, 8.223, 12.621], [7.507, 0.987, 11.331], [9.03, 8.556, 11.874], [9.626, 7.588, 10.596], [9.095, 4.411, 15.16], [7.572, 0.933, 15.14], [8.478, 5.77, 16.256], [3.523, 1.344, 17.776], [3.819, 2.072, 16.17], [5.218, 9.73, 15.907], [2.553, 9.282, 16.555], [3.661, 5.416, 14.383], [6.912, 10.157, 16.167], [3.326, 8.983, 14.008], [2.803, 3.446, 16.047], [7.918, 8.741, 16.437], [4.859, 5.219, 15.62], [0.759, 6.673, 14.21], [5.809, 9.004, 18.853], [7.375, 0.596, 17.642]]}, "structure_after_r2SCAN": {"cell_angstrom": [10.5, 10.5, 29.0], "elements": "O Si Si Si O O O Si O O O Si Si O Si O Si Si Si O Si O O Si O O O Si Si O O O O O Si O O Si O O Si O O O O Si O O Si O O O O Si O Si O O O Si Si O O Si O O O O O O O O O O O O O O O Hf O O O Hf O O O Hf O O Hf O Hf O O O O Hf O O O Hf O O Hf O O Hf Hf Hf O O O Hf O Hf O O O O O Hf Hf Hf Hf O O O Hf Hf O O Hf O O O Hf Hf Hf O Hf O O O O O Ge Al O O Ge Al O O O Ge O O Ge Ge O O O O Ge O O", "tags": "00111100000110111001000110100110001110100111110011010100111110001101111012212111111212121221211121122221122121122121221212122111122212221121222111111111111111111111111", "positions_angstrom": [[3.377, 3.662, 5.903], [4.443, 4.417, 6.887], [7.214, 6.602, 9.018], [2.06, 0.895, 11.029], [6.661, 9.674, 13.191], [3.421, 7.949, 11.447], [4.053, 10.207, 8.352], [3.452, 9.07, 7.349], [10.32, 10.194, 5.716], [0.429, 7.787, 7.0], [9.6, 4.135, 7.214], [3.337, 9.7, 15.282], [4.69, 0.363, 9.679], [0.727, 4.237, 5.259], [6.365, 2.178, 14.514], [3.379, 1.222, 10.138], [2.386, 8.617, 12.464], [1.226, 7.245, 8.348], [0.24, 4.218, 8.333], [6.415, 5.964, 17.907], [5.361, 7.169, 6.831], [0.87, 9.965, 8.171], [9.397, 2.346, 5.226], [6.232, 0.368, 12.219], [0.755, 1.154, 10.097], [4.699, 8.564, 6.444], [7.685, 2.76, 9.429], [9.644, 3.925, 5.627], [10.428, 0.563, 8.846], [6.104, 7.524, 11.502], [8.891, 0.257, 9.358], [4.219, 6.012, 6.764], [7.773, 5.666, 7.859], [6.551, 6.678, 5.839], [2.076, 3.503, 12.132], [7.141, 3.622, 14.762], [10.149, 3.805, 9.748], [0.819, 9.331, 6.671], [2.108, 1.905, 12.286], [2.749, 7.837, 8.186], [1.814, 3.294, 6.106], [8.337, 7.675, 9.387], [1.889, 9.946, 11.725], [5.132, 2.482, 15.561], [9.904, 3.59, 18.713], [4.644, 6.894, 11.594], [6.019, 4.172, 6.494], [0.948, 5.666, 8.444], [7.594, 1.161, 9.742], [6.146, 0.789, 9.085], [9.992, 1.498, 7.593], [1.105, 7.591, 12.732], [1.41, 1.772, 5.695], [4.218, 4.28, 10.024], [2.364, 9.515, 6.22], [7.235, 5.285, 6.349], [4.449, 6.28, 13.103], [2.816, 3.879, 10.741], [0.604, 7.877, 9.745], [9.792, 4.381, 11.221], [7.12, 3.869, 10.482], [4.112, 3.984, 8.411], [5.928, 7.349, 8.359], [10.37, 1.303, 6.012], [5.524, 3.503, 10.695], [0.511, 3.885, 12.144], [1.483, 3.366, 7.704], [5.762, 1.69, 13.112], [5.103, 10.316, 11.179], [7.058, 5.439, 10.138], [4.388, 5.844, 10.385], [8.346, 4.826, 5.233], [1.725, 1.102, 19.809], [2.96, 5.246, 21.795], [9.959, -0.005, 21.792], [1.193, 8.72, 18.732], [6.459, 7.774, 21.604], [4.692, 6.54, 20.026], [7.623, 7.121, 13.897], [6.506, 10.405, 19.337], [7.515, 3.633, 18.027], [1.995, 6.346, 14.992], [10.173, 7.683, 15.309], [9.96, 3.772, 23.18], [9.598, 7.409, 18.026], [8.208, 2.478, 23.552], [7.824, 1.576, 19.746], [1.21, 1.109, 22.074], [2.164, 3.883, 18.677], [4.709, 7.731, 23.56], [2.96, 3.771, 23.177], [9.462, 3.29, 16.157], [4.711, 1.108, 22.074], [0.255, 5.515, 17.099], [1.209, 6.296, 20.008], [0.402, 1.608, 17.188], [2.958, 2.52, 21.591], [6.195, 3.186, 19.606], [4.465, 3.972, 20.185], [1.214, 4.919, 23.611], [2.96, -0.007, 21.788], [8.21, 6.364, 22.092], [1.209, 2.478, 23.545], [2.824, 6.539, 17.725], [2.938, 5.637, 19.449], [8.21, 10.175, 23.608], [9.96, 5.248, 21.799], [6.363, 7.318, 19.37], [9.959, 9.028, 23.187], [9.803, 8.589, 19.576], [7.833, 8.961, 19.745], [4.71, 2.477, 23.546], [9.952, 2.524, 21.593], [8.922, 5.361, 18.19], [4.71, 4.918, 23.61], [1.384, 0.133, 18.116], [9.951, 7.775, 21.605], [8.207, 7.732, 23.566], [9.926, 5.286, 14.042], [6.458, 2.522, 21.592], [4.98, 3.288, 17.937], [8.209, 1.111, 22.077], [5.963, 4.452, 16.644], [4.712, 6.36, 22.088], [6.461, 3.77, 23.18], [9.778, 5.974, 11.246], [2.793, 4.17, 13.408], [3.027, 0.755, 14.919], [8.998, 1.928, 18.023], [2.96, 9.027, 23.183], [6.462, 5.247, 21.796], [1.211, 10.174, 23.605], [0.856, 3.627, 17.061], [4.709, 10.173, 23.606], [1.207, 7.732, 23.558], [8.212, 4.92, 23.612], [1.202, 7.386, 17.158], [3.269, 2.426, 19.417], [6.46, 9.026, 23.186], [5.034, 1.331, 19.874], [1.21, 6.361, 22.088], [6.461, -0.007, 21.792], [2.958, 7.771, 21.603], [8.177, 6.204, 19.902], [9.848, -0.017, 18.7], [8.298, 3.828, 11.66], [8.368, 7.386, 15.39], [7.341, 8.189, 12.534], [7.458, 0.954, 11.346], [8.938, 8.518, 11.869], [9.604, 7.583, 10.594], [8.778, 4.39, 15.008], [7.288, 0.966, 15.076], [8.176, 5.726, 16.125], [3.167, 1.287, 17.613], [3.475, 2.02, 16.008], [4.92, 9.673, 15.796], [2.232, 9.225, 16.418], [3.452, 5.512, 14.289], [6.613, 10.114, 15.993], [3.106, 8.879, 13.912], [2.437, 3.373, 15.896], [7.638, 8.716, 16.264], [4.56, 5.263, 15.581], [0.487, 6.643, 14.057], [5.434, 8.936, 18.715], [7.017, 0.513, 17.506]]}, "run_times": ["melt and quench of 2 cells with the learned potential PET-MAD, 64 runs (167 atoms): 1,915 to 5,042 s each on 4 vCPUs (AMD EPYC, Intel Xeon).", "r²SCAN relaxation, 128 runs (167 atoms): 102 to 1,306 s each on 16 vCPUs (AMD EPYC, Intel Xeon).", "HSE06 single point, 4 runs (167 atoms): 376 to 426 s each on 16 vCPUs (AMD EPYC)."]}